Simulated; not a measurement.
{"property": "core-level binding energies and their shifts (XPS)", "surface": "bare β-Ga₂O₃(010)", "species": "BCl3 (boron trichloride), after a reaction on the surface. It is split into BCl2 (bonded to the surface's Ga and O) and Cl (bonded to the surface's Ga). Within the adsorbate 1 B–Cl bond opened. Within the slab 1 Ga–O bond formed.", "structure_from": "r²SCAN+rVV10 in our DFT code relaxed it, after a search with a learned potential. That search was for the whole adsorbate and met this product on the way, so other products may lie lower, and the barrier to it wasn't calculated. In that functional it lies at -4.15 eV from the clean slab and the free adsorbate.", "series": ["Core levels of the products of the adsorption of chlorinating gases on bare β-Ga₂O₃(010), changing the gas", "Core levels of the products of the adsorption of the compounds MCl3 on bare β-Ga₂O₃(010), changing the central atom M", "Core levels of the products of the adsorption of BCl3 on bare oxides, changing the oxide", "Core levels of the products of the adsorption of BCl3 on β-Ga₂O₃(010), changing how the surface is ended"], "slab": "The slab was cut from the bulk crystal, with 6 planes, of which the lowest 2 are held. Its back is bare and relaxed. Here its cell has 48 Ga, 72 O, B and 3 Cl in all, on 1.37 nm², which makes 0.73 of the added species per nm². The clean face is metastable, as a rearranged form of a slab of 120 atoms lies about 1.2 eV lower in r²SCAN+rVV10.", "definition": "A binding energy is the energy that takes one electron out of that atom's core shell, with the other electrons relaxed and the nuclei held, as in the main line of an X-ray photoelectron spectrum (XPS). It counts from the clean face's vacuum level, with the substrate's own lines held where they are on the clean face, as spectra are aligned in practice. A measured spectrum counts from the sample's Fermi level, and so lies several eV lower, so it's the distances between the lines here, the substrate's included, that compare with one. A shift is this line less the other, so that a positive one is a higher binding energy. Its initial-state part is the change in the depth of the shell's Kohn–Sham level without a hole, and its final-state part is the rest, which is negative where the hole is better screened. Satellites, multiplets and vibrations are left out.", "method": "Plane-wave PAW DFT in VASP 6.6.1, in r²SCAN, HSE06 and PBEsol, all on that one structure, with a cutoff of 450 eV, real-space projectors, Gaussian smearing of 0.05 eV, the Γ point, and the Coulomb kernel cut off across the vacuum. The PAW files are Ga_d, O, B and Cl_GW. Each energy is the difference of two self-consistent total energies, with and without the hole (ΔSCF). The hole is spherical and has no spin, and the rest of the core is frozen. The runs have no spin. The electron leaves the slab. Our own classical correction turns the thin slab, with a hole in every cell, into a thick solid with one hole. It treats the hole as a charge in a layered dielectric (after Komsa and Pasquarello, Phys. Rev. Lett. 110, 095505, 2013), whose permittivity is the slab's own answer to a field in r²SCAN. With a hole the bands' fillings are held, with few or no empty bands, so VASP's warnings of too few bands and of their order are expected. The energy is minimised until a step gains under 3 meV, or for at most 16 steps (twice, if those still gain over 30), in PBEsol from the ground state's orbitals, and then in each other functional from the last one's. That aims at the state which grows out of the ground state, though where the hole pulls an empty level down, electrons can drift into it. Charges are Bader's, from critic2, and count the hole's own. They're only a rough guide to a shift, since a hole makes its atom's basin swell, and the border between two atoms of one element moves easily. So a species' gain of Bader electrons overstates what the hole draws from the slab, most of all where its atom is bonded to the surface. A bond here is a distance within about 0.4 Å of the sum of two covalent radii.", "scale": "The calculation gives only differences, so each functional is made to match one measured line of each element, which no shift depends on: B 1s at 199.98 eV in BCl3 gas (as given by Beach, 1985); Cl 2p3/2 at 207.39 eV in HCl gas (as given by Beach, 1985); Ga 2p3/2 at 1116.4 eV from the Fermi level in gallium (as given by the X-Ray Data Booklet), with HSE06 made to match r²SCAN on GaMe3 gas instead; O 1s at 539.9 eV in H2O gas (as given by Ozaki et al., 2016). ", "known_errors": "Our lab check was on OH, water and small molecules on oxides, half of them on TiO₂. r²SCAN missed 14 measured shifts between two lines of one element in one sample by 0.30 eV on average, or 11% of their mean size (HSE06 by 0.31 eV and PBEsol by 0.29 eV), and by 1.1 at most, and had the right sign in 14 of the 14 of 0.2 eV or more. It missed 4 distances between lines of unlike elements by 0.34 eV on average, or 0.16% (HSE06 by 0.26 eV and PBEsol by 0.53 eV), and by 0.5 at most. That met our own marks. It had no case like this one, with such a species on this sort of substrate, so these values' errors may be larger. The scale of Ga is set in a metallic crystal, and carries over to other materials less well. On such scales r²SCAN's binding energies of gases were off from measurements by -0.1 to +0.1 eV for Sn, -1.2 to -0.3 eV for Ti, -1.1 to -0.3 eV for Cr, +0.3 to +0.4 eV for Fe and +0.2 to +0.9 eV for Co (at most 0.3%), and no other element was tested. A distance between such a line and another element's has that error too, and shifts between like compounds should be surer. On the molecules by which we chose the PAW files, r²SCAN's shifts differed on average from those of all-electron PySCF, whose whole core relaxes, by 0.10 eV for B (3%; 5 molecules; 0.12 eV in the final-state part alone), 0.09 eV for Cl (3%; 7 molecules; 0.03 eV in the final-state part alone), 0.04 eV for Ga (2%; 4 molecules; 0.29 eV in the final-state part alone) and 0.03 eV for O (2%; 8 molecules; 0.05 eV in the final-state part alone). In tests on a few insulators and semiconductors, a line moved by 0.03 eV on average and 0.16 at most with the holes twice as far apart, at the same coverage (21 holes, in PBEsol); by 0.03 eV on average and 0.10 at most with a thicker slab (9 holes, in PBEsol); by 0.01 eV on average and 0.08 at most with a finer k-mesh (15 holes, in PBEsol); by 0.03 eV on average and 0.13 at most with a cutoff of 600 eV and exact projectors (9 holes, in r²SCAN). Between our thin slabs of one compound, the distance of the substrate's own lines from each other varies by up to about 0.4 eV (0.7 in SrTiO₃). No shift of a surface species from a free molecule was checked against measurements, and such a one also has the error of the face's vacuum level. The lines are for this coverage, and include the field of the species in the other cells. In three PBEsol tests outside metals, a quarter of the coverage moved a line by 0.14 to 0.37 eV, or 14 to 27% of the species' change to the vacuum level. A line also depends on its structure: bonds 0.02 Å shorter moved one molecule's Hf 4f by 0.22 eV.", "substrate": {"about": "Its own lines are of a hole on one atom near the clean slab's middle, which is only 4 Å under its outermost atoms, moved by their initial-state shifts to the mean of that element's atoms there.", "binding_energy_eV": {"Ga 2p3/2": {"r²SCAN": 1123.11, "HSE06": 1123.21, "PBEsol": 1122.89}, "O 1s": {"r²SCAN": 536.34, "HSE06": 536.29, "PBEsol": 536.42}}, "standard_deviation_of_those_atoms'_levels_in_r²SCAN_eV": {"Ga": 0.11, "O": 0.21}, "electronic_permittivity_in_the_slab's_middle_in_r²SCAN": 4.0, "change_of_the_vacuum_level_from_the_clean_face's_in_r²SCAN_eV": 0.15}, "lines": [{"line": "B 1s", "atom": "B1", "which_is": "B in BCl2, bonded to 2 Cl, and to 2 O of the surface", "atoms_like_it_with_itself": 1, "bond_lengths_ang": {"Cl": [1.81, 1.99], "surface O": [1.44, 1.49]}, "height_over_the_clean_face's_outermost_heavy_atom_ang": 0.9, "binding_energy_eV": {"r²SCAN": 199.32, "HSE06": 199.28, "PBEsol": 199.27}, "shifts": [{"from": "free BCl3's B bonded to 3 Cl", "eV": {"r²SCAN": -0.66, "HSE06": -0.7, "PBEsol": -0.71}, "initial-state_part_in_r²SCAN_eV": 0.61, "final-state_part_in_r²SCAN_eV": -1.27}], "in_r²SCAN": {"bader_charge_without_and_with_the_hole_e": [2.22, 1.34], "species'_gain_of_bader_electrons_with_the_hole": 0.79, "correction_for_the_hole's_images_already_included_eV": 2.34}}, {"line": "Cl 2p3/2", "atom": "Cl2", "which_is": "Cl, bonded to 2 Ga of the surface", "atoms_like_it_with_itself": 1, "bond_lengths_ang": {"surface Ga": [2.26, 2.48]}, "height_over_the_clean_face's_outermost_heavy_atom_ang": 1.6, "binding_energy_eV": {"r²SCAN": 205.18, "HSE06": 205.2, "PBEsol": 205.19}, "shifts": [{"from": "free BCl3's Cl bonded to B", "eV": {"r²SCAN": -1.69, "HSE06": -1.69, "PBEsol": -1.68}, "initial-state_part_in_r²SCAN_eV": 0.13, "final-state_part_in_r²SCAN_eV": -1.82}], "in_r²SCAN": {"bader_charge_without_and_with_the_hole_e": [-0.54, 0.1], "species'_gain_of_bader_electrons_with_the_hole": 0.34, "correction_for_the_hole's_images_already_included_eV": 2.32}}, {"line": "Cl 2p3/2", "atom": "Cl3", "which_is": "Cl in BCl2, bonded to B, and to Ga of the surface", "atoms_like_it_with_itself": 1, "bond_lengths_ang": {"B": [1.99], "surface Ga": [2.35]}, "height_over_the_clean_face's_outermost_heavy_atom_ang": 1.7, "binding_energy_eV": {"r²SCAN": 205.78, "HSE06": 205.8, "PBEsol": 205.75}, "shifts": [{"from": "free BCl3's Cl bonded to B", "eV": {"r²SCAN": -1.09, "HSE06": -1.09, "PBEsol": -1.12}, "initial-state_part_in_r²SCAN_eV": 0.59, "final-state_part_in_r²SCAN_eV": -1.68}], "in_r²SCAN": {"bader_charge_without_and_with_the_hole_e": [-0.62, 0.06], "species'_gain_of_bader_electrons_with_the_hole": 0.26, "correction_for_the_hole's_images_already_included_eV": 2.37}}, {"line": "Cl 2p3/2", "atom": "Cl4", "which_is": "Cl in BCl2, bonded to B", "atoms_like_it_with_itself": 1, "bond_lengths_ang": {"B": [1.81]}, "height_over_the_clean_face's_outermost_heavy_atom_ang": 2.3, "binding_energy_eV": {"r²SCAN": 205.29, "HSE06": 205.29, "PBEsol": 205.26}, "shifts": [{"from": "free BCl3's Cl bonded to B", "eV": {"r²SCAN": -1.59, "HSE06": -1.6, "PBEsol": -1.6}, "initial-state_part_in_r²SCAN_eV": -0.33, "final-state_part_in_r²SCAN_eV": -1.26}], "in_r²SCAN": {"bader_charge_without_and_with_the_hole_e": [-0.7, 0.05], "species'_gain_of_bader_electrons_with_the_hole": 0.19, "correction_for_the_hole's_images_already_included_eV": 2.46}}, {"line": "Ga 2p3/2", "atom": "Ga5", "which_is": "surface Ga bonded to 3 O, and to Cl of the species", "atoms_like_it_with_itself": 2, "bond_lengths_ang": {"O": [1.75, 1.83, 1.87], "species Cl": [2.35]}, "height_over_the_clean_face's_outermost_heavy_atom_ang": -0.2, "binding_energy_eV": {"r²SCAN": 1123.2, "HSE06": 1123.29, "PBEsol": 1123.02}, "shifts": [{"from": "the substrate's own line", "eV": {"r²SCAN": 0.09, "HSE06": 0.07, "PBEsol": 0.13}, "initial-state_part_in_r²SCAN_eV": 0.17, "final-state_part_in_r²SCAN_eV": -0.08}], "in_r²SCAN": {"bader_charge_without_and_with_the_hole_e": [1.83, 2.19], "range_of_the_like_atoms'_initial-state_shifts_from_this_one_eV": [0.0, 0.06], "correction_for_the_hole's_images_already_included_eV": 2.19}}, {"line": "Ga 2p3/2", "atom": "Ga6", "which_is": "surface Ga bonded to 3 O, and to Cl of the species", "atoms_like_it_with_itself": 1, "bond_lengths_ang": {"O": [1.81, 1.84, 1.94], "species Cl": [2.26]}, "height_over_the_clean_face's_outermost_heavy_atom_ang": 0.0, "binding_energy_eV": {"r²SCAN": 1124.18, "HSE06": 1124.3, "PBEsol": 1123.95}, "shifts": [{"from": "the substrate's own line", "eV": {"r²SCAN": 1.07, "HSE06": 1.09, "PBEsol": 1.05}, "initial-state_part_in_r²SCAN_eV": 1.12, "final-state_part_in_r²SCAN_eV": -0.05}], "in_r²SCAN": {"bader_charge_without_and_with_the_hole_e": [1.85, 2.19], "correction_for_the_hole's_images_already_included_eV": 2.2}}, {"line": "O 1s", "atom": "O7", "which_is": "surface O bonded to 2 Ga, and to B of the species", "atoms_like_it_with_itself": 1, "bond_lengths_ang": {"Ga": [1.94, 1.98], "species B": [1.44]}, "height_over_the_clean_face's_outermost_heavy_atom_ang": 0.0, "binding_energy_eV": {"r²SCAN": 537.9, "HSE06": 537.89, "PBEsol": 537.91}, "shifts": [{"from": "the substrate's own line", "eV": {"r²SCAN": 1.55, "HSE06": 1.59, "PBEsol": 1.48}, "initial-state_part_in_r²SCAN_eV": 1.27, "final-state_part_in_r²SCAN_eV": 0.28}], "in_r²SCAN": {"bader_charge_without_and_with_the_hole_e": [-1.44, -0.87], "correction_for_the_hole's_images_already_included_eV": 2.23}}, {"line": "O 1s", "atom": "O8", "which_is": "surface O bonded to 2 Ga, and to B of the species", "atoms_like_it_with_itself": 1, "bond_lengths_ang": {"Ga": [1.95, 1.95], "species B": [1.49]}, "height_over_the_clean_face's_outermost_heavy_atom_ang": 0.2, "binding_energy_eV": {"r²SCAN": 538.26, "HSE06": 538.28, "PBEsol": 538.28}, "shifts": [{"from": "the substrate's own line", "eV": {"r²SCAN": 1.92, "HSE06": 1.99, "PBEsol": 1.86}, "initial-state_part_in_r²SCAN_eV": 1.82, "final-state_part_in_r²SCAN_eV": 0.1}], "in_r²SCAN": {"bader_charge_without_and_with_the_hole_e": [-1.42, -0.87], "correction_for_the_hole's_images_already_included_eV": 2.22}}, {"line": "O 1s", "atom": "O9", "which_is": "surface O bonded to 4 Ga", "atoms_like_it_with_itself": 1, "bond_lengths_ang": {"Ga": [1.93, 1.95, 2.16, 2.21]}, "height_over_the_clean_face's_outermost_heavy_atom_ang": -1.5, "binding_energy_eV": {"r²SCAN": 536.84, "HSE06": 536.81, "PBEsol": 536.9}, "shifts": [{"from": "the substrate's own line", "eV": {"r²SCAN": 0.5, "HSE06": 0.52, "PBEsol": 0.48}, "initial-state_part_in_r²SCAN_eV": 0.86, "final-state_part_in_r²SCAN_eV": -0.36}], "in_r²SCAN": {"bader_charge_without_and_with_the_hole_e": [-1.3, -0.82], "correction_for_the_hole's_images_already_included_eV": 2.09}}, {"line": "Ga 2p3/2", "atom": "Ga10", "which_is": "surface Ga bonded to 4 O", "atoms_like_it_with_itself": 1, "bond_lengths_ang": {"O": [1.74, 1.85, 1.95, 2.21]}, "height_over_the_clean_face's_outermost_heavy_atom_ang": -0.5, "binding_energy_eV": {"r²SCAN": 1123.99, "HSE06": 1124.14, "PBEsol": 1123.73}, "shifts": [{"from": "the substrate's own line", "eV": {"r²SCAN": 0.88, "HSE06": 0.92, "PBEsol": 0.83}, "initial-state_part_in_r²SCAN_eV": 0.95, "final-state_part_in_r²SCAN_eV": -0.07}], "in_r²SCAN": {"bader_charge_without_and_with_the_hole_e": [1.84, 2.18], "correction_for_the_hole's_images_already_included_eV": 2.14}}], "agreement_of_the_functionals": {"shifts_whose_sign_they_agree_on": 9, "shifts_whose_sign_they_disagree_on": 0, "other_shifts_within_0.1_eV_of_zero_in_one_or_more": 1, "their_mean_span": "0.06 eV, or 5% of the shifts' mean size"}, "clean_face's_top_atoms'_binding_energies_in_r²SCAN_eV": ["O bonded to 2 Ga, 0.0 Å deep: 535.48", "Ga bonded to 3 O, 0.4 Å deep: 1123.61", "O bonded to 3 Ga, 0.0 Å deep: 536.66", "Ga bonded to 4 O, 0.4 Å deep: 1123.31", "Ga bonded to 6 O, 1.5 Å deep: 1123.10", "O bonded to 4 Ga, 1.7 Å deep: 536.50", "Ga bonded to 4 O, 1.5 Å deep: 1122.93", "O bonded to 3 Ga, 1.7 Å deep: 536.18"], "structure": {"about": "In Å, with z along the outward normal. The atoms with lines are numbered, and the rest of the species and the slab's nearest atoms follow.", "cell_ang": [[11.595, 0.0, 0.0], [-2.913, 11.854, 0.0], [0.0, 0.0, 21.0]], "atoms": ["B1 0.00 0.00 0.00", "Cl2 -4.03 -1.98 0.66", "Cl3 0.48 -1.77 0.77", "Cl4 -0.37 1.17 1.34", "Ga5 0.14 -3.14 -1.11", "Ga6 -2.92 -0.84 -0.94", "O7 -1.09 -0.19 -0.92", "O8 1.24 0.42 -0.71", "O9 2.77 1.76 -2.42", "Ga10 2.96 -0.18 -1.40", "O 4.61 0.10 -0.91", "O -1.41 -3.96 -0.99", "O -4.25 0.39 -1.05", "O 1.65 -4.17 -1.03", "O -2.84 -1.90 -2.44", "O 2.77 -1.74 -2.38", "O 0.13 -1.98 -2.57", "Ga 1.33 2.29 -1.27", "Ga 4.34 2.91 -2.36", "Ga -0.20 -0.12 -2.68", "Ga 1.54 2.02 -4.18", "Ga -5.52 -3.10 -0.99", "O 0.01 1.86 -2.56", "O 1.31 0.08 -4.04", "Ga 2.90 -1.01 -4.09", "O -4.14 -4.31 -1.08", "O 4.48 -0.09 -3.97", "Ga 5.75 -0.06 -2.38", "O 1.42 3.90 -3.97", "O 1.48 3.99 -0.91", "Ga 0.01 -3.03 -4.13", "O 4.33 3.88 -3.98", "Ga -2.97 -0.98 -4.06", "Ga -2.63 -3.90 -2.36"]}, "run_times": ["the ground state of a slab in VASP, in PBEsol and then r²SCAN and then HSE06, with its answer to a field (124 atoms): 2,924 s on 16 vCPUs (AMD EPYC).", "a core hole of a slab in VASP, in PBEsol and then r²SCAN and then HSE06, 10 runs (124 atoms): 1,720 to 2,844 s each on 16 vCPUs (AMD EPYC, Intel Xeon)."]}